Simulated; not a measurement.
{"subject": "A step of wet etching: the Ge–Ge bond of GeH(GeH₃)F–GeH₃, attacked in water by H₂O₂, as an oxidant, with 3 further water molecules", "context": "The cluster is a free molecule that stands for one site of germanium, with no lattice to hold it. The etchant is met in peroxide baths. Clusters and etchants are crossed systematically, so this needn't be a workable etch, and one step's rate isn't a film's etch rate.", "cluster_smiles": "[F][GeH:1]([GeH3])[GeH3:2]", "etchant_smiles": "[OH:3][OH:4]", "numbered_atoms": "1 is the centre, 2 leaves it, and 3 or an atom like it attacks, and parts from 4. Protons on N, O, S and halogens are free to move, so the names are of the starting forms.", "total_charge": 0, "method": {"search": "A learned potential (OrbMol-v2), with a correction for the solvent that we fitted to DFT, searched at random for the complexes, intermediates and saddles, with protons passing directly or by way of the other molecules. It kept only paths on which the named etchant breaks the named bond, though a water may bind the centre too, and which leave the cluster's other bonds whole. So an attack by another of the molecules, on another bond or on a capping group may be faster. Most of that search ran on a quicker network that we taught to copy the potential, which then refined the lowest. All structures are closed shells, so no path by way of radicals, or of the solid's own electrons and holes, was searched.", "structures_and_vibrations": "B3LYP-D4 in PySCF, in a C-PCM continuum of water with SMD's radii (but at least 2 Å for metals), then converged the lowest candidates, followed each saddle downhill to both its ends by relaxations in short steps, and gave the vibrations, by differences of its forces. Its basis is def2-SVP on H to F, and def2-TZVP on heavier atoms without the main groups' f functions, with diffuse functions on N, chalcogens and halogens. Every structure, vibration and energy here is from DFT or beyond. ", "energies": "Final energies are single points by PySCF, in the def2-TZVPD basis with density fitting, in SMD's continuum of water at 25 °C, with SMD18's radii for Br and I and at least 2 Å for each metal. Elements past Kr have def2's scalar-relativistic core potentials, and there is no other relativity, no spin–orbit coupling and no counterpoise correction. The second continuum is C-PCM, with 1.2 times the van der Waals radii (1.32 Å for H, and at least 2.4 Å for metals) and no surface tensions. The values in a vacuum are on the same structures. There most ions with two or more negative charges don't bind their last electrons, which only the basis holds in. CCSD(T) is a composite estimate of its basis limit in a vacuum, with ωB97M-V's solvation energy added: Hartree–Fock in quadruple zeta, MP2's correlation extrapolated from triple and quadruple zeta (both by PySCF), and Psi4's DLPNO-CCSD(T) less its local MP2 in triple zeta, with its normal cut-offs, but for a tight one on pairs and looser ones on triples. The bases are jun-cc-pV(n+d)Z for H, B to F and Al to Cl, cc-pwCVnZ for the d block, and aug-cc-pwCVnZ less its highest diffuse shell for the heavier p block, with core potentials from Cu on. The d block's outer cores and the heavier p block's d shells are correlated, and other cores are frozen. On 14 small reactions of ours, the local approximation was 0.014 eV (0.6% of their mean size) from canonical CCSD(T) on average, and at most 0.04 eV (3%), and bound every complex a little too weakly. ωB97M-V was repeated in def2-QZVPPD, as a check of the basis. Psi4 repeated ωB97M-V as a second code, with PCMSolver's IEF-PCM on the same spheres, in the median of five tilings. It began from PySCF's orbitals in a small basis, and took from PySCF SMD's surface tensions and any core potentials' integrals.", "charges_and_bond_orders": "Charges, Wiberg's bond orders (both in intrinsic atomic orbitals) and frontier levels are ωB97M-V's in SMD. Atoms are numbered by their lines in that point's own structure, and angles are in degrees.", "free_energies": "A free energy adds to each method's energy the zero-point and thermal terms of a rigid rotor and harmonic oscillator, with Grimme's free-rotor entropy for soft modes, at 1 mol/L. Each state is the lowest arrangement that was found for it, with no symmetry number or entropy of conformers, so values are for one bond. Changes of conformer and of hydrogen bonds, the moves of protons away from an intermediate's centre or within the reactants' and products' complexes, and a metal's uptake of water are all taken to be fast.", "barriers_and_rates": "The barrier is the largest rise in free energy along the path, from the separate reactants, their complex, or any intermediate that is reached before that rise's top. B3LYP-D4, with estimated thermal terms, judges which minima off the path are so reached. But where such a minimum seemed deep enough to raise the barrier, and its way in lay within about 30 kJ/mol of that top, ωB97M-V at 25 °C settles it for all methods. Every method's barrier is along the path that is lowest by ωB97M-V, which needn't be its own lowest. Rates are Eyring's, with no tunnelling or recrossing. The continuum is that of pure water at 25 °C at every temperature, which is a rough stand-in for a hot or concentrated bath, and its own entropy is counted in the energy. Bringing molecules together costs a gas's entropy here, so a barrier from the separate reactants probably grows too fast with temperature, by roughly 15 kJ/mol in 100 K, and these rates give no reliable activation energy."}, "known_errors": "These calculations missed their check against measurements, in every method. On 31 measured rates of molecules in water, ωB97M-V's barriers are 13 kJ/mol (17%) off on average, which is over a hundredfold in rate. It orders 49 of 53 clearly different pairs of molecules' rates rightly, but its differences are about as far off as the measured ones are large. Against 19 etch rates of Si, Ge and their compounds, each taken as one site's barrier, it's 27 kJ/mol (30%) off, and orders only 16 of 21 clear pairs rightly, so it doesn't predict selectivities. Its 22 activation energies are 30 kJ/mol (51%) too low on average. No molecule tested an oxidation, fluoride's attack on Si, or any bond of Si or Ge but Si–O, and nothing tested HfO₂, ZrO₂, a low-k film or any III–V compound but AlN. For bonds of Ge, ωB97M-V rightly makes SiGe slower than Si in TMAH, but with a barrier 40 kJ/mol (46%) too high. That of Ge in H₂O₂ is 57 (83%) too high, which wrongly makes it slower than Si there, though it really etches far faster. In our oxidations by peroxides, ωB97M-V is on average 14 kJ/mol (about 12% of the barrier) above CCSD(T) at 100 highest saddles whose O–O is over 1.7 Å, by up to 49, but on average level with it at 292 shorter ones. So a barrier with a long O–O is probably too high, and its choice between two mechanisms with unlike O–O lengths is unreliable. The products' complex is the lowest oxidised form that was found, which may lie further steps beyond the last saddle. In our own tests, three new searches in place of the one, with an earlier and less thorough way of following them up, moved 102 barriers by 4 kJ/mol (6%) on average, 13 of them by over 10, and by at most 26. Converging and vibrating the structures again in a triple-zeta basis on every atom moved 21 smaller cases' barriers by 1.2 kJ/mol (1.4%) on average, and by at most 4. The forces leave out the grid's response. Adding it, on a finer grid, moved 34 structures' free energies by 0.3 kJ/mol on average (0.4% of a typical barrier), and by at most 3.", "separate_reactants": {"about": "The zero of every level is the cluster alone at 1 mol/L, and the etchant together with its waters at 1 mol/L, each in the continuum.", "cluster": {"centre": "Ge2", "centre's_charge": 0.63, "centre's_neighbours": [{"atoms": "Ge2–Ge4", "group": "GeH₃, which leaves", "length_ang": 2.442, "bond_order": 0.97, "charge": 0.28}, {"atoms": "Ge2–F1", "group": "F", "length_ang": 1.829, "bond_order": 0.57, "charge": -0.62, "hydrogen_bonds_accepted": 0, "angle_from_the_leaving_atom": 104}, {"atoms": "Ge2–Ge3", "group": "GeH₃", "length_ang": 2.442, "bond_order": 0.97, "charge": 0.28, "angle_from_the_leaving_atom": 117}, {"atoms": "Ge2–H5", "group": "H", "length_ang": 1.546, "bond_order": 0.94, "charge": -0.09, "angle_from_the_leaving_atom": 113}], "highest_filled_eV": -9.342, "lowest_empty_eV": 1.012}, "etchant_with_its_waters": {"molecules": "H₂O₂ + 3 H₂O", "highest_filled_eV": -10.452}}, "mechanism": "oxidation in several steps", "lowest_path_found": [{"point": "the reactants' complex", "molecules": "Ge₃H₇F + H₂O₂ + 3 H₂O", "free_energy_at_25_C_kJ_per_mol": {"ωB97M-V": 25.9, "PBE0-D3(BJ)": 24.6, "r²SCAN-D4": 22.7, "LC-ωPBE-D3(BJ)": 28.3, "ωB97M-V in C-PCM": 41.0}, "energy_without_thermal_terms_by_ωB97M-V_kJ_per_mol": -30.7, "centre": "Ge2", "centre's_charge": 0.6, "centre's_neighbours": [{"atoms": "Ge2–Ge4", "group": "GeH₃, which leaves", "length_ang": 2.443, "bond_order": 0.97, "charge": 0.28}, {"atoms": "Ge2–F1", "group": "F", "length_ang": 1.858, "bond_order": 0.53, "charge": -0.57, "hydrogen_bonds_accepted": 2, "angle_from_the_leaving_atom": 104}, {"atoms": "Ge2–Ge3", "group": "GeH₃", "length_ang": 2.444, "bond_order": 0.97, "charge": 0.28, "angle_from_the_leaving_atom": 119}, {"atoms": "Ge2–H10", "group": "H", "length_ang": 1.544, "bond_order": 0.95, "charge": -0.07, "angle_from_the_leaving_atom": 114}], "imaginary_modes_counted_as_real_per_cm": ["22i"]}, {"point": "saddle 1", "what": "Between the two ends of its descents, Ge2–O5 forms, H17 moves from O5 to O8 and H22 moves from O8 to O9.", "unstable_mode_per_cm": "440i", "that_mode_mostly_changes": ["O8–H22", "O9–H22"], "free_energy_at_25_C_kJ_per_mol": {"ωB97M-V": 69.3, "PBE0-D3(BJ)": 64.6, "r²SCAN-D4": 50.9, "LC-ωPBE-D3(BJ)": 66.8, "ωB97M-V in C-PCM": 77.7}, "energy_without_thermal_terms_by_ωB97M-V_kJ_per_mol": 16.2, "note": "By ωB97M-V, with the thermal terms, it lies under a neighbouring minimum, and so is no barrier from that side.", "centre": "Ge2", "centre's_charge": 0.58, "centre's_neighbours": [{"atoms": "Ge2–Ge4", "group": "GeH₃, which leaves", "length_ang": 2.444, "bond_order": 0.96, "charge": 0.24}, {"atoms": "Ge2–F1", "group": "F", "length_ang": 2.07, "bond_order": 0.31, "charge": -0.68, "hydrogen_bonds_accepted": 1, "angle_from_the_leaving_atom": 87}, {"atoms": "Ge2–Ge3", "group": "GeH₃", "length_ang": 2.435, "bond_order": 0.96, "charge": 0.27, "angle_from_the_leaving_atom": 119}, {"atoms": "Ge2–O5", "group": "O(O)", "length_ang": 2.05, "bond_order": 0.43, "charge": -0.51, "hydrogen_bonds_accepted": 1, "angle_from_the_leaving_atom": 96}, {"atoms": "Ge2–H10", "group": "H", "length_ang": 1.542, "bond_order": 0.92, "charge": -0.1, "angle_from_the_leaving_atom": 122}], "other_changing_bonds": [{"atoms": "O5–H17", "length_ang": 1.549, "bond_order": 0.18}, {"atoms": "O8–H17", "length_ang": 1.026, "bond_order": 0.66}, {"atoms": "O8–H22", "length_ang": 1.268, "bond_order": 0.37}, {"atoms": "O9–H22", "length_ang": 1.159, "bond_order": 0.47}]}, {"point": "intermediate 1", "what": "an adduct", "molecules": "Ge₃H₈O₂F⁻ + H₃O⁺ + 2 H₂O", "free_energy_at_25_C_kJ_per_mol": {"ωB97M-V": 72.8, "PBE0-D3(BJ)": 69.8, "r²SCAN-D4": 56.4, "LC-ωPBE-D3(BJ)": 71.2, "ωB97M-V in C-PCM": 80.4}, "energy_without_thermal_terms_by_ωB97M-V_kJ_per_mol": 13.3, "centre": "Ge2", "centre's_charge": 0.58, "centre's_neighbours": [{"atoms": "Ge2–Ge4", "group": "GeH₃, which leaves", "length_ang": 2.444, "bond_order": 0.95, "charge": 0.24}, {"atoms": "Ge2–F1", "group": "F", "length_ang": 2.086, "bond_order": 0.3, "charge": -0.68, "hydrogen_bonds_accepted": 1, "angle_from_the_leaving_atom": 88}, {"atoms": "Ge2–Ge3", "group": "GeH₃", "length_ang": 2.435, "bond_order": 0.96, "charge": 0.27, "angle_from_the_leaving_atom": 118}, {"atoms": "Ge2–O5", "group": "O(O)", "length_ang": 2.032, "bond_order": 0.44, "charge": -0.53, "hydrogen_bonds_accepted": 1, "angle_from_the_leaving_atom": 95}, {"atoms": "Ge2–H10", "group": "H", "length_ang": 1.542, "bond_order": 0.92, "charge": -0.1, "angle_from_the_leaving_atom": 123}]}, {"point": "saddle 2", "what": "Between the two ends of its descents, Ge2–O5 forms, Ge4–O6 forms, Ge2–Ge4 breaks and O5–O6 breaks.", "unstable_mode_per_cm": "507i", "that_mode_mostly_changes": ["O5–O6", "Ge4–O6"], "free_energy_at_25_C_kJ_per_mol": {"ωB97M-V": 132.8, "PBE0-D3(BJ)": 120.4, "r²SCAN-D4": 86.0, "LC-ωPBE-D3(BJ)": 154.2, "ωB97M-V in C-PCM": 135.6}, "energy_without_thermal_terms_by_ωB97M-V_kJ_per_mol": 79.2, "centre": "Ge2", "centre's_charge": 0.72, "centre's_neighbours": [{"atoms": "Ge2–Ge4", "group": "GeH₃, which leaves", "length_ang": 2.543, "bond_order": 0.73, "charge": 0.28}, {"atoms": "Ge2–F1", "group": "F", "length_ang": 1.93, "bond_order": 0.41, "charge": -0.68, "hydrogen_bonds_accepted": 0, "angle_from_the_leaving_atom": 86}, {"atoms": "Ge2–Ge3", "group": "GeH₃", "length_ang": 2.437, "bond_order": 0.95, "charge": 0.25, "angle_from_the_leaving_atom": 121}, {"atoms": "Ge2–O5", "group": "OH₂(O)", "length_ang": 3.183, "bond_order": 0.05, "charge": -0.44, "hydrogen_bonds_accepted": 0, "angle_from_the_leaving_atom": 96}, {"atoms": "Ge2–O6", "group": "O(O)", "length_ang": 1.975, "bond_order": 0.49, "charge": -0.51, "hydrogen_bonds_accepted": 1, "angle_from_the_leaving_atom": 69}, {"atoms": "Ge2–H10", "group": "H", "length_ang": 1.542, "bond_order": 0.92, "charge": -0.1, "angle_from_the_leaving_atom": 119}], "other_changing_bonds": [{"atoms": "Ge4–O6", "length_ang": 2.599, "bond_order": 0.19}, {"atoms": "O5–O6", "length_ang": 1.689, "bond_order": 0.69}], "other_imaginary_modes_counted_as_real_per_cm": ["33i"]}, {"point": "the products' complex", "molecules": "Ge₃H₇OF + 4 H₂O", "free_energy_at_25_C_kJ_per_mol": {"ωB97M-V": -352.1, "PBE0-D3(BJ)": -336.3, "r²SCAN-D4": -346.8, "LC-ωPBE-D3(BJ)": -349.4, "ωB97M-V in C-PCM": -335.5}, "energy_without_thermal_terms_by_ωB97M-V_kJ_per_mol": -407.9, "centre": "Ge2", "centre's_charge": 1.07, "centre's_neighbours": [{"atoms": "Ge2–Ge4", "group": "GeH₃(O), which leaves", "length_ang": 3.262, "bond_order": 0, "charge": 0.81}, {"atoms": "Ge2–F1", "group": "F", "length_ang": 1.82, "bond_order": 0.57, "charge": -0.59, "hydrogen_bonds_accepted": 1}, {"atoms": "Ge2–Ge3", "group": "GeH₃", "length_ang": 2.438, "bond_order": 0.94, "charge": 0.3}, {"atoms": "Ge2–O5", "group": "O(Ge)", "length_ang": 1.802, "bond_order": 0.77, "charge": -0.89, "hydrogen_bonds_accepted": 2}, {"atoms": "Ge2–H10", "group": "H", "length_ang": 1.538, "bond_order": 0.91, "charge": -0.08}]}], "barrier": {"at_25_C_kJ_per_mol": {"ωB97M-V": 132.8, "PBE0-D3(BJ)": 120.4, "r²SCAN-D4": 86.0, "LC-ωPBE-D3(BJ)": 154.2, "ωB97M-V in C-PCM": 135.6}, "range_over_the_methods_kJ_per_mol": 68.2, "that_range_as_percent_of_ωB97M-V's_barrier": 51, "by_ωB97M-V_it_runs": "from the separate reactants to saddle 2", "its_parts_by_ωB97M-V_kJ_per_mol": {"energy_in_a_vacuum": 54.8, "the_continuum": 24.3, "zero_point_energy": 0.7, "thermal_enthalpy": 0.7, "minus_T_times_entropy": 52.1}, "the_same_rise_by_the_structures'_B3LYP-D4_kJ_per_mol": 117.8, "the_same_rise_in_repeats_kJ_per_mol": {"ωB97M-V/def2-QZVPPD": 137.0, "ωB97M-V by Psi4": 132.9}}, "rates": [{"celsius": 25, "barrier_by_ωB97M-V_kJ_per_mol": 132.8, "log10_of_the_rate_per_second_with_1_mol_per_L_of_etchant": {"ωB97M-V": -10.5, "PBE0-D3(BJ)": -8.3, "r²SCAN-D4": -2.3, "LC-ωPBE-D3(BJ)": -14.2, "ωB97M-V in C-PCM": -11.0}, "log10_of_the_dilute_rate_constant_from_the_separate_reactants_by_ωB97M-V_L_per_mol_s": -10.5}, {"celsius": 80, "barrier_by_ωB97M-V_kJ_per_mol": 143.0, "log10_of_the_rate_per_second_with_1_mol_per_L_of_etchant": {"ωB97M-V": -8.3, "PBE0-D3(BJ)": -6.5, "r²SCAN-D4": -1.4, "LC-ωPBE-D3(BJ)": -11.4, "ωB97M-V in C-PCM": -8.7}}], "another_path": {"mechanism": "oxidation in one step", "points": ["the reactants' complex", {"point": "saddle 3", "what": "Between the two ends of its descents, Ge2–O6 forms, Ge4–O6 forms, Ge2–Ge4 breaks, O5–O6 breaks, H18 moves from O6 to O9, H21 moves from O8 to O5, H22 moves from O7 to O8 and H23 moves from O9 to O7.", "unstable_mode_per_cm": "504i", "that_mode_mostly_changes": ["O5–O6", "Ge4–O6"], "free_energy_at_25_C_kJ_per_mol": {"ωB97M-V": 138.5, "PBE0-D3(BJ)": 126.6, "r²SCAN-D4": 93.1, "LC-ωPBE-D3(BJ)": 158.1, "ωB97M-V in C-PCM": 137.3}, "energy_without_thermal_terms_by_ωB97M-V_kJ_per_mol": 85.5, "centre": "Ge2", "centre's_charge": 0.71, "centre's_neighbours": [{"atoms": "Ge2–Ge4", "group": "GeH₃, which leaves", "length_ang": 2.531, "bond_order": 0.76, "charge": 0.28}, {"atoms": "Ge2–F1", "group": "F", "length_ang": 1.928, "bond_order": 0.42, "charge": -0.68, "hydrogen_bonds_accepted": 0, "angle_from_the_leaving_atom": 87}, {"atoms": "Ge2–Ge3", "group": "GeH₃", "length_ang": 2.436, "bond_order": 0.95, "charge": 0.25, "angle_from_the_leaving_atom": 122}, {"atoms": "Ge2–O6", "group": "O(O)", "length_ang": 1.999, "bond_order": 0.47, "charge": -0.49, "hydrogen_bonds_accepted": 1, "angle_from_the_leaving_atom": 69}, {"atoms": "Ge2–H10", "group": "H", "length_ang": 1.542, "bond_order": 0.92, "charge": -0.1, "angle_from_the_leaving_atom": 119}], "other_changing_bonds": [{"atoms": "Ge4–O6", "length_ang": 2.617, "bond_order": 0.17}, {"atoms": "O5–O6", "length_ang": 1.67, "bond_order": 0.72}, {"atoms": "O5–H21", "length_ang": 1.065, "bond_order": 0.58}, {"atoms": "O8–H21", "length_ang": 1.431, "bond_order": 0.25}]}, "the products' complex"], "barrier_at_25_C_kJ_per_mol": {"ωB97M-V": 138.5, "PBE0-D3(BJ)": 126.6, "r²SCAN-D4": 93.1, "LC-ωPBE-D3(BJ)": 158.1, "ωB97M-V in C-PCM": 137.3}}, "net_reaction": {"about": "That bond's reaction with the neutral reagent, between separate molecules in the continuum with no explicit water, each at 1 mol/L but for water, which is pure. The path's own products may differ from these, as by taking up water. Against eight measured equilibria, ωB97M-V's net reactions are 28 kJ/mol (109%) too favourable for the four in which HF replaces a borate's OH, and 6 (47%) off on average for the rest.", "smiles": "OO + [F][GeH]([GeH3])[GeH3] >> O + [F][GeH]([GeH3])[O][GeH3]", "free_energy_at_25_C_kJ_per_mol": {"ωB97M-V": -367.5, "PBE0-D3(BJ)": -351.0, "r²SCAN-D4": -361.3, "LC-ωPBE-D3(BJ)": -366.1, "CCSD(T)": -373.9, "ωB97M-V in C-PCM": -362.2}, "energy_without_thermal_terms_by_ωB97M-V_kJ_per_mol": -383.1}, "starts_in_the_search": 8464, "series": ["Ge(GeH₃)–GeH₃, with H or F on the centre, in which what changes is the number of F groups on the centre", "GeH(GeH₃)F–GeH₃ with each etchant"], "structures_ang": {"the separate cluster": ["F 1.054 2.004 -0.626", "Ge 0.324 0.703 0.434", "Ge -2.019 0.605 -0.248", "Ge 1.699 -1.270 0.008", "H 0.530 1.302 1.844", "H -2.104 0.180 -1.725", "H -2.745 -0.435 0.626", "H -2.685 1.982 -0.069", "H 3.180 -0.958 0.292", "H 1.537 -1.699 -1.462", "H 1.228 -2.412 0.928"], "the reactants' complex": ["F 0.850 -0.588 1.535", "Ge 0.285 -2.099 0.612", "Ge 1.861 -2.256 -1.249", "Ge -2.074 -1.664 0.149", "O -0.245 3.184 0.475", "O -1.217 3.083 -0.587", "O 1.898 1.406 -0.173", "O -0.053 1.160 -2.113", "O -1.068 1.304 2.194", "H 0.518 -3.172 1.698", "H 1.341 -1.467 -2.461", "H 2.013 -3.742 -1.627", "H 3.221 -1.693 -0.798", "H -2.868 -1.594 1.466", "H -2.603 -2.823 -0.717", "H -2.217 -0.339 -0.617", "H -0.591 2.538 1.156", "H -0.832 2.376 -1.177", "H 1.676 0.692 0.455", "H 1.305 2.140 0.094", "H 0.735 1.088 -1.524", "H -0.531 0.326 -1.984", "H -1.001 1.542 3.131", "H -0.402 0.598 2.061"], "saddle 1": ["F 1.596 1.722 0.684", "Ge 0.429 0.692 -0.680", "Ge 0.781 2.437 -2.342", "Ge -1.427 0.934 0.892", "O -0.510 -0.666 -1.896", "O -1.795 -0.219 -2.393", "O 2.048 -0.335 2.235", "O -0.702 -2.660 -0.283", "O 0.197 -2.114 1.901", "H 1.473 -0.436 -0.561", "H 0.241 3.783 -1.814", "H 2.289 2.610 -2.625", "H 0.072 2.116 -3.673", "H -0.952 0.744 2.346", "H -2.559 -0.083 0.620", "H -2.028 2.352 0.775", "H -0.657 -1.896 -0.966", "H -2.415 -0.480 -1.687", "H 1.914 0.501 1.709", "H 2.043 -0.064 3.165", "H -0.200 -3.401 -0.660", "H -0.198 -2.332 0.833", "H 0.912 -1.384 1.972", "H -0.553 -1.821 2.448"], "intermediate 1": ["F 1.591 1.651 0.742", "Ge 0.366 0.655 -0.623", "Ge 0.656 2.452 -2.240", "Ge -1.469 0.854 0.981", "O -0.626 -0.622 -1.853", "O -1.961 -0.143 -2.153", "O 1.930 -0.319 2.372", "O -0.733 -2.680 -0.210", "O 0.208 -2.115 2.032", "H 1.421 -0.468 -0.564", "H 0.299 3.814 -1.609", "H 2.117 2.525 -2.735", "H -0.256 2.234 -3.468", "H -0.934 0.969 2.424", "H -2.435 -0.347 0.922", "H -2.285 2.133 0.689", "H -0.742 -1.925 -0.879", "H -1.812 0.428 -2.928", "H 1.847 0.477 1.767", "H 2.821 -0.673 2.221", "H -0.223 -3.395 -0.622", "H -0.153 -2.303 1.048", "H 0.925 -1.343 2.103", "H -0.553 -1.860 2.583"], "saddle 2": ["F -0.748 1.539 3.430", "Ge 0.104 0.854 1.840", "Ge -0.307 -1.498 2.330", "Ge -1.591 2.259 0.568", "O 1.775 -0.048 -0.715", "O 0.421 0.760 -0.107", "O 1.984 1.287 -2.941", "O -1.478 -1.006 -1.222", "O 0.848 -2.395 -1.306", "H 1.474 1.467 2.195", "H -1.673 -1.921 1.750", "H -0.331 -1.734 3.854", "H 0.782 -2.394 1.708", "H -2.944 1.760 1.122", "H -1.318 3.687 1.088", "H -1.685 2.308 -0.965", "H 1.429 -0.988 -0.930", "H -2.039 -1.281 -0.480", "H 1.103 1.532 -3.269", "H 2.385 0.780 -3.666", "H -0.885 -0.319 -0.836", "H 1.867 0.439 -1.601", "H 0.931 -2.977 -0.534", "H -0.101 -2.111 -1.314"], "the products' complex": ["F -0.699 -2.754 0.417", "Ge 0.754 -1.679 0.628", "Ge 0.342 -0.289 2.588", "Ge 1.159 -1.170 -2.568", "O 0.688 -0.669 -0.863", "O -0.779 3.076 0.304", "O -3.042 -1.123 0.704", "O 1.634 1.871 -0.216", "O -1.762 0.743 -0.909", "H 1.913 -2.681 0.489", "H -0.233 -1.202 3.681", "H -0.653 0.810 2.200", "H 1.687 0.308 3.027", "H -0.157 -1.451 -3.305", "H 2.045 -2.416 -2.432", "H 1.906 0.047 -3.127", "H -0.910 0.256 -0.935", "H 0.132 2.716 0.159", "H -0.917 3.015 1.262", "H -2.352 -1.809 0.684", "H 2.092 2.237 -0.987", "H 1.336 0.974 -0.496", "H -1.531 1.590 -0.465", "H -2.653 -0.400 0.158"], "saddle 3": ["F -1.747 0.663 3.531", "Ge -1.401 -0.054 1.776", "Ge -0.020 -1.910 2.539", "Ge -0.407 2.203 1.211", "O -1.089 -1.287 -1.169", "O -0.837 0.004 -0.141", "O 2.007 0.814 -2.740", "O -0.380 -0.241 -3.321", "O 1.915 -0.329 -0.275", "H -2.893 -0.307 1.472", "H 0.218 -2.927 1.406", "H 1.346 -1.376 3.015", "H -0.699 -2.631 3.722", "H 0.655 2.402 2.315", "H 0.242 2.516 -0.146", "H -1.575 3.187 1.439", "H -2.064 -1.332 -1.171", "H 0.939 -0.226 -0.167", "H 1.957 1.778 -2.651", "H -0.253 -0.901 -4.022", "H -0.804 -0.862 -2.103", "H 0.519 0.174 -3.168", "H 2.075 0.470 -1.812", "H 2.298 0.171 0.461"]}, "run_times": ["search by a learned potential (OrbMol-v2) plus a model of solvation (24 atoms): 859 s on 32 vCPUs (AMD EPYC).", "convergence of saddles, with the descents to their ends, by B3LYP-D4 in C-PCM water, in PySCF, 3 runs (24 atoms): 543 to 1,543 s each on 8 vCPUs (AMD EPYC).", "relaxation of the lowest candidates by B3LYP-D4 in C-PCM water, in PySCF, 3 runs (24 atoms): 442 to 577 s each on 8 vCPUs (AMD EPYC).", "vibrations by B3LYP-D4 in C-PCM water, in PySCF, 7 runs (12 to 24 atoms): 122 to 1,086 s each on 16 vCPUs (AMD EPYC, Intel Xeon).", "def2-TZVPD single points in PySCF, in four functionals in SMD water, and in ωB97M-V also in C-PCM and a vacuum, 12 runs (3 to 24 atoms): 18 to 934 s each on 4 vCPUs (AMD EPYC, Intel Xeon).", "search by a learned potential (OrbMol-v2) plus a model of solvation, 3 runs (11 to 13 atoms): 69 to 121 s each on 16 vCPUs (AMD EPYC).", "relaxation of the lowest candidates by B3LYP-D4 in C-PCM water, in PySCF, 5 runs (3 to 13 atoms): 17 to 221 s each on 4 vCPUs (AMD EPYC).", "vibrations by B3LYP-D4 in C-PCM water, in PySCF, 4 runs (3 to 13 atoms): 7 to 311 s each on 4 vCPUs (AMD EPYC, Intel Xeon).", "search by a learned potential (OrbMol-v2) plus a model of solvation, 2 runs (3 to 4 atoms): 10 to 60 s each on 4 vCPUs (AMD EPYC).", "ωB97M-V/def2-QZVPPD single point in SMD water, in PySCF, 6 runs (24 atoms): 230 to 322 s each on 16 vCPUs (AMD EPYC).", "ωB97M-V/def2-QZVPPD single point in SMD water, in PySCF, 2 runs (11 to 13 atoms): 65 to 93 s each on 4 vCPUs (AMD EPYC)."]}